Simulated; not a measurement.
{"formula": "C14H12Cl2OS", "space_group": "P1", "property": "orbital make-up of the electronic states", "method": {"name": "r²SCAN+rVV10, with Löwdin's projections of the states", "program": "our DFT code", "known_error": "In our tests on 61 crystals, our DFT code and VASP agreed within 0.05 eV on a centre and 1 point on a share nine times in ten, but another choice of orbitals often changes a share by 10 to 60% of itself, and typically moves a centre by 0.1 eV, or by 0.3 for an early metal's d and 0.7 for a metal's p."}, "notes": ["Our DFT code projects the states on free atoms' orbitals, made orthogonal by Löwdin's method, and our own script averages over energy, so counts and shares are approximate.", "A shell's centre is the mean energy of the middle 80% of its filled states, over all its element's atoms, and its marks are the means around their 10% and 90% points. Its count includes its share of the bonds, so a formally empty shell has one too.", "What a shell has below the lowest energy that is counted, as in the 2s bands of N, O and F, is left out, so its count can be short.", "Energies are from the valence-band top, and states are counted down to −12 eV. A shell may have gaps between its marks, so its centre is a mean and needn't be a level. Weight in a distant band can pull a mark far out, and the centre too.", "The shares of the highest filled and the lowest empty state are means over any states that are degenerate with them. Those within 0.3 eV can differ, since a flatter band nearby can outweigh that state.", "The rest of the states lies in shells that aren't named, such as most elements' outer s, or in no orbital, as between the atoms.", "The remaining notes are on the crystal's structure and ground state.", "In a crystal of molecules, the gap in r²SCAN+rVV10 was typically 35 to 45% narrower than by G₀W₀ in our tests."], "values": {"filled_shells": {"C 2p": {"electrons_per_atom": 2.8, "centre_eV": -4.49, "lower_mark_eV": -8.9, "upper_mark_eV": -0.8}, "H 1s": {"electrons_per_atom": 0.7, "centre_eV": -5.45, "lower_mark_eV": -9.6, "upper_mark_eV": -2.6}, "O 2p": {"electrons_per_atom": 4.8, "centre_eV": -2.77, "lower_mark_eV": -6.2, "upper_mark_eV": -0.3}, "S 3p": {"electrons_per_atom": 2.7, "centre_eV": -4.7, "lower_mark_eV": -8.0, "upper_mark_eV": -0.5}, "Cl 3p": {"electrons_per_atom": 5.1, "centre_eV": -2.97, "lower_mark_eV": -6.3, "upper_mark_eV": -1.3}}, "shares_within_0.3_eV_of_the_valence_band_top_percent": {"C 2p": 42, "O 2p": 29, "S 3p": 15, "Cl 3p": 7, "H 1s": 1, "the rest": 7}, "shares_within_0.3_eV_of_the_conduction_band_bottom_percent": {"C 2p": 77, "S 3p": 6, "Cl 3p": 3, "O 2p": 2, "H 1s": 1, "the rest": 11}, "shares_of_the_highest_filled_state_percent": {"C 2p": 48, "O 2p": 27, "S 3p": 14, "Cl 3p": 5, "the rest": 6}, "shares_of_the_lowest_empty_state_percent": {"C 2p": 76, "S 3p": 7, "Cl 3p": 3, "O 2p": 2, "H 1s": 1, "the rest": 11}}, "structure": {"cell": {"a": 8.915, "b": 9.585, "c": 9.831, "alpha": 83.82, "beta": 62.31, "gamma": 62.04}, "sites": [["C", "1a", 0, 0, 0], ["C", "1a", 0.001, 0.0186, 0.8576], ["C", "1a", 0.0392, 0.3, 0.308], ["C", "1a", 0.0527, 0.3776, 0.7175], ["C", "1a", 0.0556, 0.393, 0.8553], ["C", "1a", 0.1179, 0.4024, 0.2766], ["C", "1a", 0.16, 0.1362, 0.2647], ["C", "1a", 0.2128, 0.2594, 0.5959], ["C", "1a", 0.2208, 0.2932, 0.8694], ["C", "1a", 0.3171, 0.343, 0.2016], ["C", "1a", 0.3524, 0.6274, 0.6222], ["C", "1a", 0.359, 0.0755, 0.1903], ["C", "1a", 0.3764, 0.1591, 0.611], ["C", "1a", 0.3753, 0.6394, 0.7498], ["C", "1a", 0.3829, 0.1762, 0.7471], ["C", "1a", 0.3972, 0.4563, 0.1764], ["C", "1a", 0.4229, 0.4781, 0.3142], ["C", "1a", 0.437, 0.1788, 0.1588], ["C", "1a", 0.4678, 0.6566, 0.4799], ["C", "1a", 0.5131, 0.6796, 0.7335], ["C", "1a", 0.5636, 0.0699, 0.7597], ["C", "1a", 0.6076, 0.6937, 0.464], ["C", "1a", 0.6331, 0.7036, 0.591], ["C", "1a", 0.7272, 0.1043, 0.6528], ["C", "1a", 0.8807, 0.8092, 0.0384], ["C", "1a", 0.881, 0.8291, 0.8963], ["C", "1a", 0.9398, 0.9342, 0.8078], ["C", "1a", 0.9399, 0.8953, 0.0882], ["H", "1a", 0.0476, 0.0645, 0.0403], ["H", "1a", 0.0522, 0.0966, 0.7855], ["H", "1a", 0.0243, 0.5301, 0.3112], ["H", "1a", 0.1, 0.0553, 0.2884], ["H", "1a", 0.2093, 0.2438, 0.4902], ["H", "1a", 0.2235, 0.3054, 0.9766], ["H", "1a", 0.2442, 0.5965, 0.6359], ["H", "1a", 0.2873, 0.6165, 0.861], ["H", "1a", 0.2995, 0.4908, 0.4246], ["H", "1a", 0.2963, 0.5734, 0.1656], ["H", "1a", 0.4537, 0.9479, 0.156], ["H", "1a", 0.5003, 0.0667, 0.5158], ["H", "1a", 0.535, 0.4164, 0.0708], ["H", "1a", 0.5374, 0.0819, 0.8788], ["H", "1a", 0.5919, 0.1321, 0.1004], ["H", "1a", 0.6126, 0.9451, 0.7251], ["H", "1a", 0.6969, 0.7143, 0.352], ["H", "1a", 0.7392, 0.1171, 0.5369], ["H", "1a", 0.7446, 0.7293, 0.579], ["H", "1a", 0.8343, 0.728, 0.1081], ["H", "1a", 0.8399, 0.7606, 0.8532], ["H", "1a", 0.8842, 0.3485, 0.3664], ["H", "1a", 0.925, 0.4555, 0.7056], ["H", "1a", 0.9286, 0.4806, 0.9528], ["O", "1a", 0.6118, 0.6485, 0.1759], ["O", "1a", 0.9712, 0.7941, 0.5705], ["S", "1a", 0.4313, 0.666, 0.314], ["S", "1a", 0.9685, 0.9406, 0.6146], ["Cl", "1a", 0.5375, 0.6961, 0.8954], ["Cl", "1a", 0.6335, 0.3114, 0.3084], ["Cl", "1a", 0.7033, 0.2817, 0.7212], ["Cl", "1a", 0.9422, 0.8675, 0.2654]], "relaxed_in": "r²SCAN+rVV10", "starting_structure": "a measured one from the Crystallography Open Database"}, "ground_state": {"method": "r²SCAN+rVV10", "program": "our DFT code", "energy_above_hull_meV_per_atom": 207, "magnetic_order": "none"}, "run_times": {"this_property": ["Our DFT code, r²SCAN+rVV10 single point with density of states (60 atoms, 36 k-points, 392-point k-mesh for the density of states): 5.5 min on 16 vCPUs (AMD EPYC)."]}}